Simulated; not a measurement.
{"formula": "Rb3Pb2CoF9", "space_group": "P-3m1", "property": "magnetic ground state among collinear orders", "method": {"name": "r²SCAN+U (U = 2.3 eV on Co)", "program": "dft", "known_error": "On oxides and halides with a U in our tests, it told rightly whether a magnet has a net moment or is an antiferromagnet in 158 of 184, missed measured ordered moments by 0.3 μB on average, and gave an order to 10 of 11 that really have none. Its competing phases and elements may have used any of our builds. Put on one zero, their energies agreed within 0.13 meV per atom in nine of ten, but about one magnetic run in fifty ended in another state."}, "notes": ["The moments are spins alone, and a site's is that within a sphere whose radius is about 0.4 of its atom's shortest bond.", "The values with spin–orbit coupling rest on a further run, with no atom moved and the spins started along c. All the others leave it out.", "In our tests on five chlorides and bromides, the gap in r²SCAN with a U was up to 1.5 eV too narrow. We have tested no fluoride, whose gap may be several eV too narrow.", "With spin–orbit coupling a gap in r²SCAN+U is usually too narrow, so it needn't be nearer the real one than the gap without.", "The nearest spins form triangles, whose three spins can't all be opposed. So a non-collinear order, which this search leaves out, may be lower."], "caution": "Some of these results are doubtful; see the notes after them.", "structure": {"cell": {"a": 6.434, "c": 7.897}, "sites": [["Rb", "1a", 0, 0, 0], ["Rb", "2d", "1/3", "2/3", 0.3406], ["Pb", "2d", "1/3", "2/3", 0.8124], ["Co", "1b", 0, 0, 0.5], ["F", "3e", 0.5, 0, 0], ["F", "6i", 0.1503, 0.8497, 0.6482]], "relaxed_in": "r²SCAN+U (U = 2.3 eV on Co)", "starting_structure": "a calculated one from the Alexandria database"}, "values": {"magnetic_order": "antiferromagnetic", "kind_of_order_is_decided_in_this_method": false, "net_moment_μB_per_formula_unit": 0.0, "site_moments_μB": {"Co": [2.64, -2.64]}, "with_spin_orbit": {"sizes_of_spin_moments_μB": {"Co": 2.64}}, "without_it_on_the_same_k_points": {"sizes_of_spin_moments_μB": {"Co": 2.64}}, "list_of_orders": [{"order": "the ground state's order (spins opposed in 2/3 of the Co–Co pairs at 6.43 Å and none at 7.90 Å)", "energy_meV_per_magnetic_atom": -0.5}, {"order": "spins opposed in 2/3 of the Co–Co pairs at 6.43 Å and all at 7.90 Å", "energy_meV_per_magnetic_atom": -0.4}, {"order": "spins opposed in none of the Co–Co pairs at 6.43 Å and all at 7.90 Å", "energy_meV_per_magnetic_atom": -0.4}, {"order": "parallel spins", "energy_meV_per_magnetic_atom": 0}]}, "ground_state": {"method": "r²SCAN+U", "program": "dft", "energy_above_hull_meV_per_atom": 44}, "notes_on_the_results": {"notes": ["By their coarse meshes of k-points, the list's energies can be several meV off.", "The lowest orders that were compared lie within 1 meV per magnetic atom of each other, so in this method the crystal would order only below about 10 K, if at all, unless other pairs of spins couple more strongly.", "The magnetic order is undecided, since the lowest states are too close to rank with confidence. One of them has a net moment of 3.0 μB per formula unit, and the values are for another. Spins are opposed in 2/3 of the Co–Co pairs at 6.43 Å and in none at 7.90 Å. The spins form alternating (100) layers, 5.6 Å apart. With its spins parallel, the net moment is 3.00 μB per formula unit, which counts the spin outside the spheres too.", "This is the lowest state found from five collinear starts. The list's distances and energies, per Co, are from rougher runs with fewer k-points, on the structure relaxed from parallel spins. With the full k-points, and relaxed only where that promised a gain, this state lies 0.4 meV per Co below parallel spins. Relaxing this order promised next to no gain, so its structure is the one to which the parallel start relaxed. In the rougher runs, an opposed order at −0.4 meV per Co has a gap in r²SCAN+U that is 0.05 eV wider than parallel spins'. The list leaves out the state without moments, which lies at +2774.", "The electrons with a U may settle in several states, and this is the lowest that a search found in this cell.", "The ground state's band edges weren't searched for again with spin–orbit coupling, so its gap with that may be too wide."]}}